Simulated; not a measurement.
{"formula": "Na6PdAu2", "space_group": "R-3m", "property": "Bader charges", "method": {"name": "r²SCAN, with Bader's analysis of the density", "program": "our DFT code", "known_error": "In our tests on over 100 crystals, our DFT code's and VASP's mean charges of an element differed by 0.01 e in the median, and by about 0.3 e at most, in perchlorates, where our DFT code's match a calculation with all the electrons."}, "notes": ["A Bader charge is not an oxidation state: in a salt it's usually smaller, and in an alloy it also counts how the atoms share the space.", "Our own script averages the atoms' charges, and gives any maximum of the density on a bond between two like atoms of a non-metal or metalloid to those atoms.", "Electrons between the atoms, as in an electride, count as an atom's unless the density has a maximum there.", "The values leave out spin–orbit coupling."], "structure": {"cell": {"a": 4.987, "c": 29.912}, "sites": [["Na", "6c", 0, 0, 0.1913], ["Na", "6c", 0, 0, 0.3037], ["Na", "6c", 0, 0, 0.4157], ["Pd", "3a", 0, 0, 0], ["Au", "6c", 0, 0, 0.0894]], "relaxed_in": "r²SCAN", "starting_structure": "a calculated one from the Alexandria database"}, "values": {"mean_charges_e": {"Na": 0.74, "Pd": -1.18, "Au": -1.64}, "mean_basin_volumes_Å3": {"Na": 11.5, "Pd": 39.6, "Au": 53.0}}, "ground_state": {"method": "r²SCAN", "program": "our DFT code", "energy_above_hull_meV_per_atom": 20, "magnetic_order": "none"}, "run_times": {"this_property": ["Our DFT code, r²SCAN single point with Bader charges (9 atoms, 400 k-points): 26 s on 4 vCPUs (Intel Xeon)."]}}